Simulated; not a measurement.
{"formula": "YPd15Sb4", "space_group": "P4/mmm", "property": "Mössbauer parameters", "of": {"nucleus": "121Sb"}, "method": {"name": "r²SCAN", "program": "dft", "known_error": "In our tests its isomer shifts missed 16 measured ones by 0.5 mm/s on average, and its quadrupole couplings missed 83 measured ones of various elements, three of them Sb's, by 10% in the median."}, "notes": ["The parameters are for atoms at rest. Velocities are for the γ ray of 37.13 keV. The coupling is eQVzz, for the ground level's tabulated quadrupole moment Q of −543 mb (Stone, IAEA, INDC(NDS)-0833, 2021). A site's number counts its element's sites in the structure's order.", "The isomer shift is against InSb, from the density at the nucleus by a straight line that is fitted to the measured shifts of 16 sites. In our tests that line put InSb itself at +0.47 mm/s, and not at zero. How well it ranks similar crystals hasn't been tested.", "Spin–orbit coupling is left out, which can move the gradients at and beside Sb. In our tests it moved some heavy elements' by next to nothing, and Bi's in Bi₂Se₃ by over half."], "caution": "Some of these results are doubtful; see the notes after them.", "structure": {"cell": {"a": 4.053, "c": 20.005}, "sites": [["Y", "1a", 0, 0, 0], ["Pd", "1c", 0.5, 0.5, 0], ["Pd", "2e", 0, 0.5, 0.5], ["Pd", "2h", 0.5, 0.5, 0.2046], ["Pd", "2h", 0.5, 0.5, 0.4009], ["Pd", "4i", 0, 0.5, 0.1044], ["Pd", "4i", 0, 0.5, 0.3017], ["Sb", "2g", 0, 0, 0.2003], ["Sb", "2g", 0, 0, 0.4001]], "relaxed_in": "r²SCAN", "starting_structure": "a calculated one from the Alexandria database"}, "values": {"sites": {"Sb1": {"isomer_shift_mm_per_s": 0.65, "quadrupole_coupling_mm_per_s": -1.03, "Vzz_1e21_V_per_m2": 2.35, "asymmetry": 0, "Vzz_axis": "along c"}, "Sb2": {"isomer_shift_mm_per_s": 0.5, "quadrupole_coupling_mm_per_s": -0.26}}, "mean_isomer_shift_mm_per_s": 0.57}, "ground_state": {"method": "r²SCAN", "program": "dft", "energy_above_hull_meV_per_atom": 54, "magnetic_order": "none"}, "notes_on_the_results": {"notes": ["At Sb2, a coarser mesh of k-points changes the quadrupole coupling by 0.10 mm/s.", "So its gradient, in 10²¹ V/m², isn't given as a value: Vzz = +0.60 along c and η = 0.", "By Löwdin's projections, Sb1's valence shell holds 1.61 s and 3.14 p electrons, of which the p orbital along the axis of Vzz holds 1.03 electrons, and the two across it 1.06 each on average; Sb2's valence shell holds 1.63 s and 3.14 p electrons, of which the p orbital along the axis of Vzz holds 1.04 electrons, and the two across it 1.05 each on average. These counts move charge from anions to cations, so they compare only between sites with like neighbours, and to about 0.03 electron. In our tests an imbalance of under 0.2 electron followed the gradient poorly. In a few test crystals an s electron was worth about −19 mm/s of shift, and a p electron +1."]}, "run_times": {"this_property": ["r²SCAN single point with electric field gradients, 2 runs (20 atoms): 13 s (576 k-points) and 23 s (288 k-points) on 16 vCPUs.", "r²SCAN single point (20 atoms, 676 k-points): 76 s on 16 vCPUs (Intel Xeon).", "Together these used 30 vCPU-minutes."]}}